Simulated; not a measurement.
{"material": "amorphous Co₃₇Fe₃₀P₂₂Nb₁₁", "nominal_atomic_percent": {"Co": 37.0, "Fe": 30.0, "Nb": 11.0, "P": 22.0}, "how_its_cells_were_made": "The learned potential PET-OMat-S 1.0 cooled 4 melts of about 100 atoms (starting temperature 1700 to 1900 K) at 19 to 21 K/ps, with its pressure corrected to DFT's, to 45% of their starting temperature, and then to 300 K in a few ps. VASP, in r²SCAN at one k-point, with collinear spin from a ferromagnetic start, then relaxed each glass's atoms and volume at 0 K. So fast a quench leaves more disorder than a real glass has, and the composition may really crystallise or unmix.", "cell": "Number 1 of 4. One cell's values scatter about the glass's.", "atoms_in_the_cell": {"Co": 37, "Fe": 30, "Nb": 11, "P": 22}, "structure": {"method": "A learned potential's quench, relaxed in r²SCAN by VASP.", "cubic_cell_side_angstrom": 10.631, "positions_angstrom": {"Co": [[3.31, 1.33, 0.49], [5.65, 9.34, 0.52], [8.25, 4.7, 4.64], [10.42, 6.61, 7.58], [0.7, 4.22, 7.71], [8.26, 2.25, 5.48], [7.24, 3.1, 7.78], [10.62, 3.36, 5.38], [7.21, 4.05, 10.15], [8.01, 8.98, 0.5], [1.39, 7.93, 0.99], [3.4, 4.77, 8.59], [3.3, 7.88, 8.34], [4.46, 3.97, 4.36], [9.1, 4.42, 6.82], [3.63, 8.37, 4.92], [8.67, 9.39, 2.86], [2.82, 6.53, 10.38], [4.27, 3.2, 2.03], [6.85, 3.2, 3.37], [0.82, 0.77, 8.63], [5.43, 9.36, 8.54], [8.02, 6.95, 3.69], [4.91, 2.81, 10.01], [0.48, 5.69, 5.51], [7.85, 9.45, 5.09], [5.59, 9.89, 6.01], [10.32, 9.67, 0.72], [1.18, 1.6, 6.4], [10.16, 1.55, 0.1], [5.45, 6.61, 8.33], [2.35, 3.99, 6.16], [1.45, 2.16, 1.8], [8.24, 4.84, 2.04], [9.45, 3.75, 9.3], [9.19, 10.36, 9.27], [3.56, 5.51, 2.15]], "Fe": [[3.23, 9.45, 10.3], [5.9, 1.38, 1.59], [6.09, 5.87, 5.76], [9.76, 2.14, 7.47], [9.32, 8.71, 7.33], [2.06, 10.01, 1.89], [2.59, 3.83, 0.33], [0.45, 5.74, 9.91], [4.77, 5.16, 0.15], [5.99, 7.88, 4.46], [3.36, 2.02, 5.55], [3.46, 6.04, 6.31], [10.57, 4.0, 1.14], [6.03, 5.69, 2.91], [3.33, 1.4, 3.13], [9.6, 2.96, 3.26], [5.78, 1.53, 4.8], [7.86, 1.02, 3.43], [9.5, 7.66, 9.82], [5.92, 10.07, 3.32], [6.69, 0.53, 9.96], [9.72, 0.47, 5.2], [1.53, 7.9, 6.39], [10.33, 0.71, 2.62], [5.3, 1.33, 7.36], [8.71, 6.68, 5.89], [6.99, 8.06, 6.87], [4.75, 3.72, 6.85], [10.09, 8.44, 4.97], [8.11, 2.42, 1.2]], "Nb": [[1.88, 4.14, 3.56], [1.68, 10.12, 4.57], [6.83, 6.73, 0.26], [4.18, 7.95, 2.16], [7.64, 0.27, 7.23], [7.97, 6.02, 8.35], [9.7, 7.09, 1.73], [0.98, 8.74, 9.07], [3.11, 10.19, 7.22], [2.85, 2.35, 8.37], [1.66, 7.11, 3.68]], "P": [[1.53, 5.76, 1.4], [0.51, 10.09, 6.87], [4.04, 10.55, 4.76], [10.08, 5.36, 3.56], [1.38, 0.27, 10.62], [0.83, 3.0, 9.64], [4.22, 10.4, 1.74], [8.48, 0.28, 1.21], [7.56, 8.8, 8.98], [5.73, 4.54, 8.67], [6.25, 3.87, 1.38], [1.06, 1.85, 4.09], [4.47, 0.6, 9.36], [0.26, 9.01, 2.82], [8.94, 5.41, 0.0], [8.31, 1.92, 9.37], [4.64, 7.67, 10.09], [4.08, 6.25, 4.15], [6.55, 3.59, 5.59], [6.84, 8.2, 2.26], [4.73, 8.0, 6.75], [1.88, 6.27, 8.16]]}}, "density": {"method": "The volume that VASP's r²SCAN gave after the learned potential's quench.", "known_error": "Against 31 measured amorphous metals it was 3% high on average, and its root-mean-square error in a change was 9%.", "g_per_cm3": 7.68}}